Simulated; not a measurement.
{"formula": "Rb2SiAs2", "space_group": "Ibam", "property": "phonon spectrum", "method": {"name": "harmonic phonons by finite displacements in r²SCAN+rVV10", "program": "The DFT code for the forces and phonopy 4.13 for the interpolation, with our own scripts for the force constants and sums", "known_error": "In our tests of r²SCAN on insulators without moments, the highest optical frequency at Γ, without any longitudinal shift, was typically 1.3% from the measured one (91 crystals) and the entropy at 298 K 1.2% (62), with nine in ten within about 6 and 4%, but one soft polar mode was 30% too low."}, "notes": ["The force constants are from frozen waves at 5 distinct wavevectors, on a superlattice that is at least 12 Å across.", "The LO–TO splitting is from Born charges and ε∞ found by perturbation theory with r²SCAN.", "The sums over the modes are given whether or not the crystal survives to each temperature, and leave out anharmonicity and thermal expansion.", "An instability between the calculated wavevectors could be missed, as could a weak one to a uniform strain.", "The Debye temperature is that of a Debye spectrum with the same mean frequency, and can lie far from the usual one, which rests on the sound waves.", "The dispersion's lines are in the reciprocal axes of the conventional cell, and run from Γ up to the wave that doubles the primitive cell. A point with * is interpolated, which is least sure for the lowest branches, and can make a real mode imaginary. At ζ = 0 the longitudinal modes have their shift for that direction.", "Wavevectors q are in the reciprocal axes of the conventional cell. After ≡ comes the shortest equivalent one.", "The remaining notes are on the crystal's structure and ground state.", "The gap in r²SCAN+rVV10 is typically 20 to 30% too narrow, by our tests."], "caution": "Some of these results are doubtful; see the notes after them.", "structure": {"cell": {"a": 7.221, "b": 13.758, "c": 6.374}, "sites": [["Rb", "8j", 0.1618, 0.3549, 0], ["Si", "4a", 0, 0, 0.25], ["As", "8j", 0.162, 0.0966, 0]], "relaxed_in": "r²SCAN+rVV10", "starting_structure": "a calculated one from the Materials Project"}, "values": {"has_imaginary_modes": null, "highest_frequency_cm-1": 419, "optical_frequencies_at_gamma_cm-1": [58, 59, 60, 61, 67, 71, 72, 76, 76, 86, 86, 99, 100, 101, 112, 124, 135, 135, 190, 193, 221, 321, 323, 344, 376, 397, 415], "frequencies_at_zone_boundary_cm-1": {"q = (0, 0, 1) ≡ (0, 1, 0)": [12, 22, 28, 52, 54, 57, 68, 72, 75, 75, 78, 81, 87, 91, 97, 102, 103, 106, 123, 133, 134, 189, 194, 221, 321, 322, 345, 378, 402, 419], "q = (1/2, 1/2, 0)": [33, 40, 46, 54, 56, 58, 59, 60, 72, 73, 75, 80, 86, 95, 100, 101, 103, 106, 123, 134, 136, 189, 193, 221, 321, 322, 345, 379, 396, 418], "q = (0, 1/2, 1/2)": [42, 42, 54, 54, 55, 55, 62, 62, 71, 71, 86, 86, 91, 91, 100, 100, 108, 108, 133, 133, 141, 141, 214, 214, 329, 329, 392, 392, 400, 400], "q = (1/2, 0, 1/2)": [47, 47, 56, 56, 58, 58, 66, 66, 71, 71, 80, 80, 90, 90, 97, 97, 109, 109, 134, 134, 140, 140, 214, 214, 330, 330, 391, 391, 398, 398]}, "dispersion_cm-1": {"(ζ, 0, 0)": {"ζ = 0": [0, 0, 0, 58, 59, 61, 62, 67, 71, 72, 76, 76, 86, 86, 100, 101, 112, 114, 131, 135, 135, 190, 193, 221, 321, 323, 344, 379, 397, 415], "ζ = 1/2*": [32, 34, 54, 54, 54, 55, 57, 65, 68, 73, 75, 84, 86, 91, 96, 103, 104, 107, 123, 134, 136, 189, 193, 221, 321, 322, 345, 379, 396, 418], "ζ = 1": [12, 22, 28, 52, 54, 57, 68, 72, 75, 75, 78, 81, 87, 91, 97, 102, 103, 106, 123, 133, 134, 189, 194, 221, 321, 322, 345, 378, 402, 419]}, "(0, ζ, 0)": {"ζ = 0": [0, 0, 0, 58, 59, 60, 61, 69, 71, 72, 76, 76, 86, 86, 99, 101, 103, 124, 126, 135, 135, 190, 193, 221, 321, 323, 344, 376, 401, 415], "ζ = 1/2*": [8, 16, 41, 42, 54, 59, 61, 69, 72, 77, 79, 79, 83, 90, 97, 101, 103, 119, 123, 134, 134, 189, 193, 221, 321, 322, 345, 377, 402, 417], "ζ = 1": [12, 22, 28, 52, 54, 57, 68, 72, 75, 75, 78, 81, 87, 91, 97, 102, 103, 106, 123, 133, 134, 189, 194, 221, 321, 322, 345, 378, 402, 419]}, "(0, 0, ζ)": {"ζ = 0": [0, 0, 0, 58, 59, 60, 61, 67, 71, 72, 76, 86, 86, 88, 99, 100, 101, 112, 124, 135, 135, 190, 193, 221, 321, 323, 376, 393, 397, 415], "ζ = 1/2*": [33, 41, 51, 53, 55, 61, 62, 69, 69, 78, 81, 84, 90, 91, 98, 102, 108, 109, 132, 134, 140, 141, 214, 215, 329, 329, 394, 394, 394, 402], "ζ = 1": [12, 22, 28, 52, 54, 57, 68, 72, 75, 75, 78, 81, 87, 91, 97, 102, 103, 106, 123, 133, 134, 189, 194, 221, 321, 322, 345, 378, 402, 419]}}, "density_of_states": {"bin_width_cm-1": 25, "percent_of_modes": [1, 8, 24, 18, 12, 8, 1, 2, 6, 0, 0, 0, 3, 4, 1, 8, 3]}, "mean_frequency_cm-1": 150, "mean_frequency_by_element_cm-1": {"Rb": 72, "Si": 328, "As": 140}, "debye_temperature_of_the_mean_frequency_K": 289, "widest_gap_cm-1": 100, "branch_groups": [{"branches": 24, "range_cm-1": [0, 221], "kinetic_energy_percent": {"Rb": 50, "As": 46}}, {"branches": 2, "range_cm-1": [321, 330], "kinetic_energy_percent": {"Si": 84, "As": 15}}, {"branches": 4, "range_cm-1": [344, 419], "kinetic_energy_percent": {"Si": 84, "As": 16}}], "zero_point_energy_meV_per_atom": 28.0, "vibrational_free_energy_meV_per_atom": {"50 K": 27, "100 K": 20, "200 K": -6, "298 K": -43, "600 K": -200, "1000 K": -467}, "vibrational_entropy_J_per_K_mol_atoms": {"50 K": 7.7, "100 K": 17.9, "200 K": 31.7, "298 K": 40.7, "600 K": 57.5, "1000 K": 70.1}, "isochoric_heat_capacity_J_per_K_mol_atoms": {"50 K": 11.6, "100 K": 17.5, "200 K": 21.9, "298 K": 23.4, "600 K": 24.5, "1000 K": 24.8}, "isochoric_specific_heat_at_298_K_J_per_g_K": 0.335, "mean_on_site_force_constant_N_per_m": {"Rb": 29, "Si": 195, "As": 119}, "rms_displacement_along_one_axis_at_298_K_Å": null, "rms_displacement_along_one_axis_at_0_K_Å": null, "rms_displacement_by_axis_at_298_K_Å": null}, "ground_state": {"method": "r²SCAN+rVV10", "program": "dft", "energy_above_hull_meV_per_atom": 0, "magnetic_order": "none"}, "notes_on_the_results": {"notes": ["The optical frequencies at Γ are without the shift of the longitudinal modes, which takes none above the highest.", "The zone's boundary is listed only where a wave doubles the cell. The softest mode there has 46% of its kinetic energy on As and 45% on Rb, and moves the atoms mostly along c.", "A mode at Γ or on the zone's boundary is too soft, beside the calculation's noise, to be sure of its frequency or that it's real, so the displacements are unsettled and may be far off, and the sums at 50 to 200 K are less sure than the rest."]}, "run_times": {"this_property": ["r²SCAN+rVV10 single point (10 atoms, 128 k-points): 19 s on 4 vCPUs (AMD EPYC).", "r²SCAN+rVV10 single point, 41 runs: from 12 s (10 atoms, 128 k-points) to 33 s (20 atoms, 64 k-points) on 16 vCPUs (AMD EPYC), summing to 15 min.", "r²SCAN DFPT permittivity and Born charges with their ground state (10 atoms, 48 k-points, further k-points of its own for the field's response): 40 s on 16 vCPUs (AMD EPYC).", "phonopy, phonon spectrum and thermal properties from given force constants (10 atoms): 4 s on 4 vCPUs (AMD EPYC).", "phonopy, phonon density of states from given force constants (10 atoms): 3 s on 4 vCPUs (AMD EPYC).", "phonopy, phonon dispersion from given force constants (10 atoms): 2 s on 4 vCPUs (AMD EPYC).", "Together these used 4.2 vCPU-hours."]}}